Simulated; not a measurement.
{"formula": "HgSe", "space_group": "Pnma", "property": "orbital make-up of the electronic states", "method": {"name": "r²SCAN+rVV10, with Löwdin's projections of the states", "program": "our DFT code", "known_error": "In our tests on 61 crystals, our DFT code and VASP agreed within 0.05 eV on a centre and 1 point on a share nine times in ten, but another choice of orbitals often changes a share by 10 to 60% of itself, and typically moves a centre by 0.1 eV, or by 0.3 for an early metal's d and 0.7 for a metal's p."}, "notes": ["Our DFT code projects the states on free atoms' orbitals, made orthogonal by Löwdin's method, and our own script averages over energy, so counts and shares are approximate.", "A shell's centre is the mean energy of the middle 80% of its filled states, over all its element's atoms, and its marks are the means around their 10% and 90% points. Its count includes its share of the bonds, so a formally empty shell has one too.", "Energies are from the valence-band top, and states are counted down to −17 eV. A shell may have gaps between its marks, so its centre is a mean and needn't be a level. Weight in a distant band can pull a mark far out, and the centre too.", "The shares of the highest filled and the lowest empty state are means over any states that are degenerate with them. Those within 0.3 eV can differ, since a flatter band nearby can outweigh that state.", "These states are calculated without spin–orbit coupling, which would split Hg 5d and Se 4p."], "caution": "Some of these results are doubtful; see the notes after them.", "structure": {"cell": {"a": 8.348, "b": 4.155, "c": 6.31}, "sites": [["Hg", "4c", 0.2137, 0.25, 0.0714], ["Se", "4c", 0.4147, 0.25, 0.7633]], "relaxed_in": "r²SCAN+rVV10", "starting_structure": "a calculated one from the Alexandria database"}, "values": {"filled_shells": {"Hg 5d": {"electrons_per_atom": 9.9, "centre_eV": -6.89, "lower_mark_eV": -7.4, "upper_mark_eV": -5.9}, "Se 4p": {"electrons_per_atom": 4.9, "centre_eV": -2.65, "lower_mark_eV": -6.3, "upper_mark_eV": -1.0}}, "shares_within_0.3_eV_of_the_valence_band_top_percent": {"Se 4p": 86, "Hg 5d": 12, "the rest": 3}, "shares_within_0.3_eV_of_the_conduction_band_bottom_percent": {"Se 4p": 49, "Hg 5d": 4, "the rest": 47}, "shares_of_the_highest_filled_state_percent": {"Se 4p": 86, "Hg 5d": 12, "the rest": 2}, "shares_of_the_lowest_empty_state_percent": {"Se 4p": 50, "Hg 5d": 5, "the rest": 45}}, "ground_state": {"method": "r²SCAN+rVV10", "program": "our DFT code", "energy_above_hull_meV_per_atom": 46, "magnetic_order": "none"}, "notes_on_the_results": {"notes": ["The rest of the states lies in shells that aren't named, such as most elements' outer s, or in no orbital, as between the atoms. At the conduction-band bottom it is so large that the named shells are a poor description. Most metals' empty p shells aren't projected on, so their neighbours' counts and shares take in part of that weight.", "The remaining notes are on the crystal's structure and ground state.", "The crystal lies 46 meV per atom above another structure of this formula, one from the Materials Project in space group P3_221.", "Another structure of this formula, a measured one (COD 9000047) in space group F-43m, lies 21 meV per atom below the crystal.", "In r²SCAN+rVV10, a gap as narrow as this crystal's is often half the real one, or less."]}, "run_times": {"this_property": ["Our DFT code, r²SCAN+rVV10 single point with density of states (8 atoms, 140 k-points, 819-point k-mesh for the density of states): 20 s on 16 vCPUs (AMD EPYC)."]}}